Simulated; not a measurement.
{"formula": "ZnGeAs2", "space_group": "I-42d", "property": "sound speeds, the Debye temperature, and rough estimates of the thermal conductivity", "method": {"name": "Christoffel's equation for sound, starting from the crystal as relaxed in optB88-vdW", "program": "VASP 6.6.1", "run_in": "optB88-vdW", "by_quantity": ["Debye temperature, longitudinal speed of sound, transverse speed of sound: optB88-vdW, from the elastic constants"], "in_general": "The elastic constants, from strained cells in the ground state's own method, give the speeds and the Debye temperature. Cahill's model gives the conductivity of a glass, and Slack's formula a rough one for the crystal, with no scattering calculated and the anharmonicity guessed from Poisson's ratio. In our test on 51 measured crystals, with r²SCAN's elastic constants, Slack's was typically off by a factor of 2.6, either way. The ground state's own program gives the stresses. Our own scripts fit the elastic constants to them, and apply the published formulas."}, "structure": {"cell": {"a": 5.737, "c": 11.343}, "sites": [["Zn", "4a", 0, 0, 0], ["Ge", "4b", 0, 0, 0.5], ["As", "8d", 0.2494, 0.25, 0.125]], "relaxed_in": "optB88-vdW", "starting_structure": "a measured one from the Crystallography Open Database"}, "values": {"longitudinal_sound_speed_of_a_polycrystal_in_km/s": 4.62, "shear_sound_speed_of_a_polycrystal_in_km/s": 2.68, "Debye_mean_of_the_sound_speeds_in_km/s": 2.95, "highest_sound_speed_in_any_direction_in_km/s": 4.92, "lowest_sound_speed_in_any_direction_in_km/s": 2.2, "acoustic_impedance_of_a_polycrystal_in_MRayl": 23.7, "Debye_temperature_from_the_elastic_constants_in_K": 308, "least_lattice_thermal_conductivity_at_300_K_by_Cahill's_model_in_W/(m_K)": 0.64, "lattice_thermal_conductivity_at_300_K_by_Slack's_formula_in_W/(m_K)": null}, "notes_on_the_results": {"notes": ["Sound, from the elastic constants by VASP's optB88-vdW: in a polycrystal 4.62 km/s lengthwise and 2.68 in shear, from a bulk modulus of 60.1 GPa, a shear modulus of 36.9 GPa and a density of 5.12 g/cm³. Its acoustic impedance is 23.7 MRayl.", "The three waves' speeds in km/s are 4.28, 3.07 and 3.04 along a; 4.26, 3.07 and 3.07 along c. Over all directions they range from 2.20 to 4.92.", "Debye temperature: 308 K, from a mean speed of 2.95 km/s, which is over the single crystal's directions and weights the slowest waves most.", "Cahill's model gives 0.64 W/(m K) at 300 K for the conductivity that its lattice would have as a glass, which is roughly the least that it could have.", "In optB88-vdW it is a metal, whose electrons carry and scatter heat, so Slack's estimate is left out."]}, "run_times": {"this_calculation": ["The learned potential PET-OMat, finite-difference Hessian to precondition DFT's relaxation, 4 runs (8 atoms): 8 to 9 s each on 4 vCPUs (Intel Xeon), summing to 33 s.", "VASP, optB88-vdW relaxation in a fixed cell for the elastic constants, 4 runs (8 atoms, 12×12×12 k-mesh, 3 steps): 15 to 45 min each on 16 vCPUs (AMD EPYC), summing to 1.8 h.", "Together these used 29 vCPU-hours."]}}